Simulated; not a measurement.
{"property": "binding energies and charge levels of a defect pair", "host": "α-Al₂O₃", "formula": "Al2O3", "space_group": "R-3c", "defect": "Ga on a site of Al next to Zn on a site of Al", "symbol": "Ga_Al–Zn_Al", "method": "The defects' values and the gaps are calculated by DFT, and not measured. The main ones are the hybrid HSE06's, with PBE0's and r²SCAN's beside them where those were obtained. The program is the DFT code, a plane-wave PAW code, at 420 eV, with one mean-value k-point in each supercell. In every functional the cell is held at r²SCAN's lattice, and the host's sites and the distances between them are r²SCAN's. At each charge r²SCAN relaxed many starts in the small cell (sites, bonds made or broken, spins and random moves), and the best of those in the main cell. HSE06 then relaxed the best few at the charges that might be stable, with further starts where a carrier might settle on one atom. PBE0, whose gap is wider, relaxed HSE06's lowest states again. Charged cells have Kumagai and Oba's correction (Phys. Rev. B 89, 195205), by our own code, with the static permittivity. Band edges are the perfect crystal's in the same functional, a hybrid's from a coarse mesh plus r²SCAN's change to a fine one, and they aren't shifted to the measured gap. As a check of the size, r²SCAN's lowest structures were relaxed again in the large cell. There is no spin–orbit coupling, dispersion term or vibrational energy. Each run's spin is collinear and fixed. Open shells with no net spin were tried only on dangling bonds in a covalent crystal, or where some moments had turned over by themselves. Holes on separate anions were mostly tried only with parallel spins, so their net spin is undecided.", "known_error": "Against 60 measured levels of pairs, most of them in Si and none a deep one in an oxide, this method's HSE06 missed by 0.09 eV on average and by at most 0.42, so close levels or spins may be in the wrong order, and 14 of the 60 came out metastable or at or beyond a band's edge. Against 18 measured binding energies HSE06 missed by 0.21 eV on average and by at most 0.74, nearly always binding too strongly. Other functionals' values weren't checked against measurements. Levels in wide-gap oxides and nitrides are probably less sure, since they move with the share of exact exchange. The large cell moved about 95% of r²SCAN's levels and bindings by 0.09 eV or less, though it tends to move a layered host's further. Searching 61 defects again, with three times the random moves, found a lower state in HSE06 for 5 of them, by 0.2 to 0.5 eV, and at 7 of 183 stable charges.", "definitions": "The two parts are nearest neighbours of their kinds of site, and an interstitial lies beside its partner or on an atom beside it. A binding energy is the separate parts' energy less the pair's, so it's positive where they attract. At a fixed charge the parts share it in the cheapest way that their counted states allow, which may leave a hole (h⁺) or an electron (e⁻) to the crystal. At a given Fermi level each has its own stable charge, and electrons come and go at that level. A neutral defect is the lowest of its neutral state and its charged ones with their carriers given to the crystal, at the band's edge or self-trapped. Each charge has the lowest sites, shape and spin that were found for it, so a level may join states on unlike sites. Levels are thermodynamic. Stable charges, structures and unlabelled values are HSE06's. A level at or just beyond an edge is of a localised state, and may lie inside the real gap, above all where HSE06's is too narrow. Another functional's values are for the same charges, from its own valence band, and may lie outside its own gap. They're left out where no such state was obtained in it, or its lowest isn't counted. A state isn't counted if a carrier has over 30% of its weight spread on the far half of the atoms, so shallow, hydrogen-like levels are missing, and such a donor or acceptor shows as charged across the gap. Nor is one in which the host breaks down at an extreme charge, by joining its anions with more holes than the parts bring or by further atoms leaving their sites, though most that have a milder charge's shape do count, as do most pairs with v_O at +2. Such states weren't searched in full. A state's energy is its cell's less the perfect cell's, with its electrons exchanged at the valence band's top and no reservoir for its atoms. Its nearest atoms are in Å from its middle. An atom's moment is the spin in its share of the cell, which can be a neighbour's dangling bond's. A small v is a vacancy.", "notes_with_values_in_HSE06_unless_they_name_another_method": ["Some of these results are doubtful; see the notes after them."], "band_gap_eV": {"HSE06": 8.11, "PBE0": 8.86, "r2SCAN": 7.14}, "binding_energies": {"at_fixed_charge": [{"reaction": "Ga_Al(0) + Zn_Al(+1) → Ga_Al–Zn_Al(+1)", "binding_eV": {"HSE06": 0.04, "PBE0": 0.06, "r2SCAN": 0.02, "r2SCAN_in_the_large_cell": 0.01}}, {"reaction": "Ga_Al(0) + Zn_Al(0) → Ga_Al–Zn_Al(0)", "binding_eV": {"HSE06": 0.01, "PBE0": 0.02, "r2SCAN": 0.01, "r2SCAN_in_the_large_cell": 0.01}}, {"reaction": "Ga_Al(0) + Zn_Al(-1) → Ga_Al–Zn_Al(-1)", "binding_eV": {"HSE06": 0.01, "PBE0": 0.01, "r2SCAN": 0.0, "r2SCAN_in_the_large_cell": 0.01}}, {"reaction": "Ga_Al(-2) + Zn_Al(-1) → Ga_Al–Zn_Al(-3)", "binding_eV": {"HSE06": -0.72, "PBE0": -0.72, "r2SCAN": -0.72, "r2SCAN_in_the_large_cell": -0.75}}], "by_fermi_level_in_HSE06": [{"fermi_level": "the valence band's top", "reaction": "Ga_Al(+1) + Zn_Al(+1) + e⁻ → Ga_Al–Zn_Al(+1)", "binding_eV": {"HSE06": -0.12}}, {"fermi_level": "mid-gap", "reaction": "Ga_Al(0) + Zn_Al(-1) → Ga_Al–Zn_Al(-1)", "binding_eV": {"HSE06": 0.01}}, {"fermi_level": "the conduction band's bottom", "reaction": "Ga_Al(-2) + Zn_Al(-1) → Ga_Al–Zn_Al(-3)", "binding_eV": {"HSE06": -0.72}}], "between_neutral_defects_in_HSE06": {"binding_eV": {"HSE06": 0.01}, "with_their_carriers_in_the_crystal": []}, "further_apart_in_r2SCAN": {"charge": -1, "about": "Some pairings beyond nearest neighbours, on the nearest pair's kinds of site, each relaxed once at its spin, with no search. A negative energy means that it's bound more strongly.", "pairings": [{"sites_apart_Å": 3.85, "energy_above_the_nearest_pair_eV": {"r2SCAN": -0.02}}]}}, "stable_charges_in_HSE06": [1, 0, -1, -3], "charge_transition_levels": [{"transition": "(+1/0)", "above_valence_band_eV": {"HSE06": 0.6, "PBE0": 0.95, "r2SCAN": 0.25, "r2SCAN_in_the_large_cell": 0.25}, "below_conduction_band_in_HSE06_eV": 7.51}, {"transition": "(0/-1)", "above_valence_band_eV": {"HSE06": 1.02, "PBE0": 1.39, "r2SCAN": 0.77, "r2SCAN_in_the_large_cell": 0.77}, "below_conduction_band_in_HSE06_eV": 7.09}, {"transition": "(-1/-3)", "above_valence_band_eV": {"HSE06": 7.86, "PBE0": 8.24, "r2SCAN": 7.09, "r2SCAN_in_the_large_cell": 7.11}, "below_conduction_band_in_HSE06_eV": 0.25}], "levels_of_metastable_charges_between": [{"transition": "(-2/-3)", "above_valence_band_eV": {"HSE06": 7.51, "r2SCAN": 6.79}, "below_conduction_band_in_HSE06_eV": 0.6}], "parts_alone": {"Ga_Al": {"stable_charges_in_HSE06": [1, 0, -2], "charge_transition_levels": [{"transition": "(+1/0)", "above_valence_band_eV": {"HSE06": 0.16, "PBE0": 0.54}, "below_conduction_band_in_HSE06_eV": 7.94}, {"transition": "(0/-2)", "above_valence_band_eV": {"HSE06": 7.5, "PBE0": 7.88, "r2SCAN": 6.73, "r2SCAN_in_the_large_cell": 6.73}, "below_conduction_band_in_HSE06_eV": 0.61}], "levels_of_metastable_charges_between": [{"transition": "(0/-1)", "above_valence_band_eV": {"HSE06": 7.8, "PBE0": 8.19, "r2SCAN": 6.99, "r2SCAN_in_the_large_cell": 6.99}, "below_conduction_band_in_HSE06_eV": 0.31}, {"transition": "(-1/-2)", "above_valence_band_eV": {"HSE06": 7.19, "PBE0": 7.57, "r2SCAN": 6.47, "r2SCAN_in_the_large_cell": 6.46}, "below_conduction_band_in_HSE06_eV": 0.91}]}, "Zn_Al": {"stable_charges_in_HSE06": [1, 0, -1], "charge_transition_levels": [{"transition": "(+1/0)", "above_valence_band_eV": {"HSE06": 0.56, "PBE0": 0.92, "r2SCAN": 0.24, "r2SCAN_in_the_large_cell": 0.25}, "below_conduction_band_in_HSE06_eV": 7.55}, {"transition": "(0/-1)", "above_valence_band_eV": {"HSE06": 1.02, "PBE0": 1.38, "r2SCAN": 0.76, "r2SCAN_in_the_large_cell": 0.77}, "below_conduction_band_in_HSE06_eV": 7.09}]}}, "states": [{"method": "HSE06", "charge": 2, "stable_for_fermi_levels_eV": null, "net_spin_μB": 3, "structure": "One Zn lies on a 6-fold site of Al, with 6 O at 1.90 to 2.28 Å. One Ga lies on a 6-fold site of Al, with 6 O at 1.87 to 2.09 Å. Those two atoms are 3.56 Å apart. Its largest moments, in μB, are 0.61 on O, 0.45 on O, 0.36 on O, 0.26 on O, 0.25 on O and 0.24 on O.", "energy_eV": {"HSE06": -6017.019}, "of_which_Kumagai_Oba_correction_eV": 0.748}, {"method": "HSE06", "charge": 1, "stable_for_fermi_levels_eV": [0.0, 0.6], "net_spin_μB": 2, "structure": "One Zn lies on a 6-fold site of Al, with 6 O at 1.92 to 2.22 Å. One Ga lies on a 6-fold site of Al, with 6 O at 1.88 to 2.07 Å. Those two atoms are 3.53 Å apart. Its largest moments, in μB, are 0.60 on O, 0.29 on O, 0.22 on O, 0.20 on O, 0.16 on Zn and 0.16 on O.", "energy_eV": {"HSE06": -6017.11}, "of_which_Kumagai_Oba_correction_eV": 0.222, "nearest_atoms": ["Zn -0.02 -1.39 -1.09", "Ga 0.02 1.39 1.09", "O -0.74 2.92 1.87", "O -0.93 -0.06 1.85", "O 1.74 1.26 1.87", "O 0.84 0.17 -0.37", "O 1.00 -2.82 -0.32", "O -1.76 -1.49 -0.29", "O -0.74 -2.63 -2.54", "O -1.45 1.35 -0.35", "O -0.66 -0.08 -2.55", "O 0.76 2.67 -0.34", "O 1.60 -1.42 -2.62"], "next_state_found": {"method": "HSE06", "higher_by_eV": {"HSE06": 0.03}, "net_spin_μB": 2, "structure": "One Ga lies on a 6-fold site of Al, with 6 O at 1.88 to 2.08 Å. One Zn lies on a 6-fold site of Al, with 6 O at 1.93 to 2.07 Å. Those two atoms are 2.81 Å apart. Its largest moments, in μB, are 0.35 on O, 0.34 on O, 0.34 on O, 0.18 on Zn, 0.16 on O and 0.16 on O."}}, {"method": "HSE06", "charge": 0, "stable_for_fermi_levels_eV": [0.6, 1.02], "net_spin_μB": 1, "structure": "One Ga lies on a 6-fold site of Al, with 6 O at 1.89 to 2.09 Å. One Zn lies on a 6-fold site of Al, with 6 O at 1.91 to 2.26 Å. Those two atoms are 2.80 Å apart. Its largest moments, in μB, are 0.61 on O.", "energy_eV": {"HSE06": -6016.515}, "of_which_Kumagai_Oba_correction_eV": 0, "nearest_atoms": ["Ga -1.17 0.68 0.35", "Zn 1.17 -0.68 -0.35", "O 0.50 0.60 1.22", "O -2.15 -0.74 1.15", "O -1.95 2.22 1.15", "O -0.58 -0.58 -1.10", "O 1.99 -2.28 -1.04", "O 2.20 0.80 -1.06", "O -0.46 1.98 -1.06", "O -2.71 0.69 -1.07", "O 0.48 -1.99 1.21", "O 2.77 -0.64 1.25"], "next_state_found": {"method": "HSE06", "higher_by_eV": {"HSE06": 0.04}, "net_spin_μB": 1, "structure": "One Ga lies on a 6-fold site of Al, with 6 O at 1.89 to 2.06 Å. One Zn lies on a 6-fold site of Al, with 6 O at 1.92 to 2.14 Å. Those two atoms are 3.20 Å apart. Its largest moments, in μB, are 0.26 on O, 0.18 on O, 0.17 on O, 0.14 on Zn and 0.13 on O."}}, {"method": "HSE06", "charge": -1, "stable_for_fermi_levels_eV": [1.02, 7.86], "net_spin_μB": 0, "structure": "One Ga lies on a 6-fold site of Al, with 6 O at 1.86 to 2.10 Å. One Zn lies on a 6-fold site of Al, with 6 O at 1.93 to 2.19 Å. Those two atoms are 2.82 Å apart.", "energy_eV": {"HSE06": -6015.497}, "of_which_Kumagai_Oba_correction_eV": 0.096, "nearest_atoms": ["Ga -1.18 0.68 0.36", "Zn 1.18 -0.68 -0.36", "O 0.46 0.63 1.24", "O -2.18 -0.73 1.16", "O -1.97 2.24 1.16", "O 1.96 -2.30 -1.06", "O 2.18 0.83 -1.06", "O -0.61 -0.56 -1.09", "O -0.48 2.00 -1.06", "O -2.73 0.71 -1.06", "O 0.42 -2.00 1.22", "O 2.70 -0.66 1.22"], "next_state_found": {"method": "HSE06", "higher_by_eV": {"HSE06": 0.03}, "net_spin_μB": 0, "structure": "One Ga lies on a 6-fold site of Al, with 6 O at 1.90 to 2.07 Å. One Zn lies on a 6-fold site of Al, with 6 O at 1.94 to 2.19 Å. Those two atoms are 3.44 Å apart."}}, {"method": "HSE06", "charge": -2, "stable_for_fermi_levels_eV": null, "net_spin_μB": 1, "structure": "One Ga lies on a 6-fold site of Al, with 6 O at 1.92 to 2.32 Å. One Zn lies on a 6-fold site of Al, with 6 O at 1.95 to 2.23 Å. Those two atoms are 3.39 Å apart. Its largest moments, in μB, are 0.43 on Ga, 0.12 on O, 0.11 on O and 0.11 on O.", "energy_eV": {"HSE06": -6007.287}, "of_which_Kumagai_Oba_correction_eV": 0.5}, {"method": "HSE06", "charge": -3, "stable_for_fermi_levels_eV": [7.86, 8.11], "net_spin_μB": 0, "structure": "One Ga lies 0.59 Å from a 6-fold site of Al, with 6 O at 2.04 to 2.59 Å. One Zn lies on a 6-fold site of Al, with 6 O at 1.96 to 2.25 Å. Those two atoms are 3.17 Å apart.", "energy_eV": {"HSE06": -5999.78}, "of_which_Kumagai_Oba_correction_eV": 1.208, "nearest_atoms": ["Ga 0.01 -1.34 -0.85", "Zn -0.01 1.34 0.85", "O 0.81 2.95 1.60", "O -1.80 1.22 1.65", "O 1.07 -0.14 1.61", "O -1.01 0.42 -0.68", "O -1.12 -3.12 -0.57", "O 2.15 -1.55 -0.57", "O 1.56 1.31 -0.67", "O -0.68 2.80 -0.73", "O 0.76 -0.03 -2.87", "O -1.53 -1.44 -2.87", "O 0.83 -2.74 -2.87"], "next_state_found": {"method": "HSE06", "higher_by_eV": {"HSE06": 0.07}, "net_spin_μB": 0, "structure": "One Zn lies on a 6-fold site of Al, with 6 O at 1.88 to 2.28 Å. One Ga lies 0.58 Å from a 6-fold site of Al, with 6 O at 2.03 to 2.57 Å. Those two atoms are 2.87 Å apart."}}, {"method": "HSE06", "charge": -4, "stable_for_fermi_levels_eV": null, "net_spin_μB": 1, "structure": "One Ga lies 0.76 Å from a 6-fold site of Al, with 3 O at 2.01 to 2.13 Å and 1 Al at 2.44 Å. One Zn lies on a 6-fold site of Al, with 6 O at 1.97 to 2.21 Å. Those two atoms are 3.06 Å apart. Of the host's other atoms, these have drawn apart: Al–O from 1.97 to 2.59 Å. Its largest moments, in μB, are 0.44 on Ga and 0.12 on Al.", "energy_eV": {"HSE06": -5990.659}, "of_which_Kumagai_Oba_correction_eV": 2.187}], "search": {"charges_tried": [-5, -4, -3, -2, -1, 0, 1, 2], "r2SCAN_relaxations_in_the_small_cell": 380, "r2SCAN_relaxations_in_the_main_cell": 55, "HSE06_relaxations": 31}, "host_crystal": {"lattice": "relaxed in r²SCAN", "primitive_cell_Å": ["-4.7587 0.0000 0.0000", "2.3794 -4.1212 0.0000", "-2.3794 1.3737 4.3315"], "atoms_Å": ["Al -4.7587 0.0000 1.9243", "Al 0.0000 -2.7474 2.4072", "Al -2.3794 -1.3737 0.2415", "Al -2.3794 -1.3737 4.0901", "O -3.3008 0.0000 3.2487", "O -1.4579 -2.7474 1.0829", "O -3.1083 -2.8586 3.2487", "O -1.6504 0.1112 1.0829", "O -0.7289 -1.2626 3.2487", "O -4.0298 -1.4849 1.0829"], "static_permittivity_in_r2SCAN_xx_yy_zz": [9.3, 9.3, 11.3], "supercells": {"small": {"atoms": 80, "nearest_image_Å": 9.5}, "main": {"atoms": 190, "nearest_image_Å": 12.7, "matrix": [[-2, -3, -1], [0, 2, -1], [3, 0, -1]], "k_point": [0.23, -0.23, -0.25]}, "large": {"atoms": 380, "nearest_image_Å": 16.1}}}, "notes_on_the_results": {"notes_with_values_in_HSE06_unless_they_name_another_method": ["Ga_Al–Zn_Al(-3) has more electrons than such parts usually hold, near the conduction band, so some may be the host's own.", "Ga_Al(-2) has more electrons than such parts usually hold, near the conduction band, so some may be the host's own."]}, "run_times": ["search of many r²SCAN relaxations, four at a time, in the small cell, 10 runs (80 atoms): 409 to 920 s each on 16 vCPUs (AMD EPYC, Intel Xeon).", "r²SCAN relaxation, in the main cell, 57 runs: 32 to 204 s each on 8 vCPUs (AMD EPYC, Intel Xeon).", "HSE06 band edges, in the primitive cell (10 atoms): 9 s on 32 vCPUs (AMD EPYC).", "r²SCAN band edges, in the primitive cell, 2 runs (10 atoms): 8 to 29 s each on 32 vCPUs (AMD EPYC).", "HSE06 relaxation, in the main cell, 32 runs: 5 to 20 s each on one H100.", "HSE06 relaxation, in the main cell, which ended unfinished: 29 s on one H100.", "r²SCAN relaxation, in the large cell: 32 s on 32 vCPUs (AMD EPYC).", "r²SCAN relaxation, in the large cell, 4 runs: 5 to 8 s each on one H100.", "PBE0 relaxation, in the main cell, 6 runs: 5 to 12 s each on one H100.", "PBE0 band edges, in the primitive cell (10 atoms): 10 s on 32 vCPUs (AMD EPYC)."]}